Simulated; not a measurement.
{"formula": "LaScP2", "space_group": "R-3m", "property": "relaxed structure and formation energy", "method": {"name": "r²SCAN", "program": "dft", "known_error": "On compounds other than oxides and halides in our tests, it missed measured formation enthalpies by 0.06 eV per atom and volumes by 1.6% on average. Its competing phases and elements may have used any of our builds. Put on one zero, their energies agreed within 0.13 meV per atom in nine of ten, but about one magnetic run in fifty ended in another state."}, "notes": ["A learned potential took the relaxation's first steps, and DFT finished it. No distortion of lower symmetry was looked for, except any that an order of spins or orbitals brings, so the crystal may be unstable against one.", "The hull is built from a list of measured and predicted phases of these elements, in the same method. Most of those were relaxed by a learned potential and then loosely by DFT, which in a few left the potential's cell as it was.", "In our tests the cohesive energies of 22 transition metals missed by 0.4 eV per atom on average, and a compound carries its elements' errors in proportion.", "The states at the Fermi level are averaged over about 0.1 eV.", "Our list of phases has no other structure of this formula, so none was compared."], "values": {"formation_energy_eV_per_atom": -1.689, "energy_above_hull_meV_per_atom": 69, "cohesive_energy_eV_per_atom": 5.37, "band_gap_eV": 0.0, "states_at_fermi_level_per_eV_per_atom": 0.08, "unenhanced_sommerfeld_coefficient_mJ_per_K2_per_mol_of_atoms": 0.2, "density_g_per_cm3": 4.41, "volume_Å3_per_atom": 23.15, "magnetic_order": "none", "dimensions_of_bonding": 3, "is_polar": false, "nearest_neighbours_Å": {"Sc–P": 2.74, "La–P": 2.96}, "neighbours": {"La": "6 P at 2.96 Å, 6 Sc at 4.02 Å and 6 La at 4.04 Å [LaP₆ octahedron, angles 86 to 94°]", "Sc": "6 P at 2.74 Å [ScP₆ octahedron, angles 85 to 95°]", "P": "3 Sc at 2.74 Å and 3 La at 2.96 Å"}, "lowest_mixture_of_other_formulas": [{"formula": "LaP", "space_group": "Fm-3m", "share_of_atoms": 0.5, "formation_energy_eV_per_atom": -1.823, "structure_is_from": "the Materials Project"}, {"formula": "ScP", "space_group": "Fm-3m", "share_of_atoms": 0.5, "formation_energy_eV_per_atom": -1.693, "structure_is_from": "the Materials Project"}], "energy_above_that_mixture_meV_per_atom": 69}, "structure": {"cell": {"a": 4.038, "c": 19.672}, "sites": [["La", "3a", 0, 0, 0], ["Sc", "3b", 0, 0, 0.5], ["P", "6c", 0, 0, 0.2402]], "relaxed_in": "r²SCAN", "before_relaxation": {"source": "a calculated one from the Alexandria database", "space_group": "R-3m", "cell": {"a": 4.03, "c": 19.589}, "sites": [["La", "3a", 0, 0, 0], ["Sc", "3b", 0, 0, 0.5], ["P", "6c", 0, 0, 0.2402]]}}, "notes_on_the_results": {"notes": ["Through its 6 P, La shares edges with 6 La and 6 Sc, and corners with 6 Sc. Through its 6 P, Sc shares edges with 6 La and 6 Sc, and corners with 6 La.", "The formation energy is relative to double hcp La, hcp Sc (ferromagnetic in r²SCAN, unlike the real metal; the moments lower that metal by about 40 meV per Sc atom) and black P (measured enthalpies usually start from red P or else from white P, which lies higher).", "No lower state came from starting with parallel spins.", "It has no gap, as the valence and conduction bands overlap, by at least 0.50 eV."]}, "run_times": {"relaxation_and_ground_state": ["The learned potential PET-MAD, first guess at the structure, which DFT may not use (4 atoms): 12 s on 4 vCPUs (AMD EPYC).", "r²SCAN single point, 4 runs (4 atoms): from 5 s (392 k-points, light settings) to 8 s (392 k-points, spin-polarised, light settings) on 4 vCPUs (AMD EPYC), summing to 27 s.", "r²SCAN relaxation (4 atoms, 500 k-points, 5 steps): 12 s on 4 vCPUs (AMD EPYC).", "r²SCAN relaxation (4 atoms, 2,704 k-points, 4 steps): 12 s on 16 vCPUs (AMD EPYC).", "r²SCAN single point with band energies, 2 runs (4 atoms, 500 k-points): 9 s (bands at 8 k-points) and 11 s (bands at 213 k-points) on 4 vCPUs (AMD EPYC).", "r²SCAN single point with band energies (4 atoms, 500 k-points, bands at 836 k-points): 8 s on 16 vCPUs (AMD EPYC).", "Together these used 10 vCPU-minutes."]}}